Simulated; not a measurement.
{"formula": "LaGa3SnS7", "space_group": "P2_1/c", "property": "electric field gradients and quadrupole couplings", "method": {"name": "r²SCAN", "program": "dft", "known_error": "In our tests on 74 crystals, 83 quadrupole couplings of various elements lay typically 10% from the measured ones, and within 25% four times in five, though small ones can be far off."}, "notes": ["The gradients are for atoms at rest. Vzz is the tensor's principal value of largest size. A coupling is the size of eQVzz/h, for the isotope's tabulated quadrupole moment Q (Stone, IAEA, INDC(NDS)-0833, 2021). A site's number counts its element's sites in the structure's order.", "Spin–orbit coupling is left out, which can move the gradients at and beside Sn. In our tests it moved some heavy elements' by next to nothing, and Bi's in Bi₂Se₃ by over half.", "The remaining notes are on the crystal's structure and ground state.", "The gap in r²SCAN is typically 20 to 30% too narrow, by our tests."], "caution": "Some of these results are doubtful; see the notes after them.", "structure": {"cell": {"a": 11.426, "b": 9.694, "c": 12.269, "beta": 121.35}, "sites": [["La", "4e", 0.0766, 0.0084, 0.2388], ["Ga", "4e", 0.0916, 0.7139, 0.0371], ["Ga", "4e", 0.2781, 0.117, 0.643], ["Ga", "4e", 0.3724, 0.0304, 0.1544], ["Sn", "4e", 0.4479, 0.7211, 0.9764], ["S", "4e", 0.084, 0.7079, 0.2133], ["S", "4e", 0.1006, 0.189, 0.6628], ["S", "4e", 0.1545, 0.5609, 0.5301], ["S", "4e", 0.2374, 0.5713, 0.0177], ["S", "4e", 0.3257, 0.226, 0.0353], ["S", "4e", 0.379, 0.0472, 0.3408], ["S", "4e", 0.4461, 0.0638, 0.8447]], "relaxed_in": "r²SCAN", "starting_structure": "a calculated one from the Open Quantum Materials Database"}, "values": {"sites": {"La": {"Vzz_1e21_V_per_m2": -7.03, "asymmetry": 0.79, "isotope": "139La", "quadrupole_coupling_size_MHz": 35.0, "highest_NQR_line_MHz": 7.0}, "Ga1": {"Vzz_1e21_V_per_m2": -5.15, "asymmetry": 0.44, "Vzz_axis": "towards a neighbouring S", "isotope": "69Ga", "quadrupole_coupling_size_MHz": 21.3, "highest_NQR_line_MHz": 11.0}, "Ga2": {"Vzz_1e21_V_per_m2": 1.81, "asymmetry": 0.51, "Vzz_axis": "at 59° to its shortest bond (to S)", "isotope": "69Ga", "quadrupole_coupling_size_MHz": 7.5, "highest_NQR_line_MHz": 3.91}, "Ga3": {"Vzz_1e21_V_per_m2": 4.78, "asymmetry": 0.37, "Vzz_axis": "at 71° to its shortest bond (to S)", "isotope": "69Ga", "quadrupole_coupling_size_MHz": 19.8, "highest_NQR_line_MHz": 10.1}, "Sn": {"Vzz_1e21_V_per_m2": -8.47, "asymmetry": 0.06}, "S1": {"Vzz_1e21_V_per_m2": 9.61, "asymmetry": 0.26, "isotope": "33S", "quadrupole_coupling_size_MHz": 16.1, "highest_NQR_line_MHz": 8.16}, "S2": {"Vzz_1e21_V_per_m2": -8.81, "asymmetry": 0.8, "isotope": "33S", "quadrupole_coupling_size_MHz": 14.8, "highest_NQR_line_MHz": 8.14}, "S3": {"Vzz_1e21_V_per_m2": 8.29, "asymmetry": 0.7, "isotope": "33S", "quadrupole_coupling_size_MHz": 13.9, "highest_NQR_line_MHz": 7.5}, "S4": {"Vzz_1e21_V_per_m2": -8.63, "asymmetry": 0.55, "isotope": "33S", "quadrupole_coupling_size_MHz": 14.5, "highest_NQR_line_MHz": 7.6}, "S5": {"Vzz_1e21_V_per_m2": -8.25, "asymmetry": 0.25, "isotope": "33S", "quadrupole_coupling_size_MHz": 13.8, "highest_NQR_line_MHz": 6.99}, "S6": {"Vzz_1e21_V_per_m2": 7.44, "asymmetry": 0.91, "isotope": "33S", "quadrupole_coupling_size_MHz": 12.5, "highest_NQR_line_MHz": 7.06}, "S7": {"Vzz_1e21_V_per_m2": -9.21, "asymmetry": 0.78, "isotope": "33S", "quadrupole_coupling_size_MHz": 15.5, "highest_NQR_line_MHz": 8.47}}}, "ground_state": {"method": "r²SCAN", "program": "dft", "energy_above_hull_meV_per_atom": 4, "magnetic_order": "none"}, "notes_on_the_results": {"notes": ["By Löwdin's projections, Ga1's p orbital along the axis of Vzz holds 0.60 electrons, and the two across it 0.55 each on average; Ga2's p orbital along the axis of Vzz holds 0.55 electrons, and the two across it 0.57 each on average; Ga3's p orbital along the axis of Vzz holds 0.52 electrons, and the two across it 0.57 each on average. These counts move charge from anions to cations, so they compare only between sites with like neighbours, and to about 0.03 electron. In our tests an imbalance of under 0.2 electron followed the gradient poorly.", "Where the asymmetry is near 1, Vzz's sign and axis say little."]}, "run_times": {"this_property": ["r²SCAN single point with electric field gradients (48 atoms, 36 k-points): 29 s on 16 vCPUs (AMD EPYC).", "r²SCAN single point (48 atoms, 36 k-points): 44 s on 16 vCPUs (AMD EPYC).", "Together these used 19 vCPU-minutes."]}}